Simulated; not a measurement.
{"fragment": "cyclo[CH(SiCl)CHCHCHCH]", "formula": "SiC5H5Cl", "face": "C54-TiSi₂(111)", "about": "Part of a network of reactions for the thermal atomic layer deposition of TiSi2 on itself. The slab was cut from the crystal at rev-vdW-DF2's lattice (a = 4.805, b = 8.267, c = 8.541 Å), and is 6.9 Å thick, with its lowest 42% of atoms held and Si outermost. In rev-vdW-DF2 it had the lowest surface energy of 26 endings of 9 low-index faces that aren't polar, each in its smallest cell, at chemical potentials midway between those of the film's equilibria with its two neighbouring solids. In rev-vdW-DF2's tests of this slab with Cl, CO and an adatom, a finer k-mesh than the energies' moved an energy of adsorption by up to 0.01 eV (1.1%), a wider cell (where the site was the same) by 0.006 eV (0.5%), and more held layers by 0.04 eV (3.5%), where the percentages are of those energies' mean size. The film is taken to be this form of the crystal, though it may grow in another, or be amorphous.", "method": "Plane-wave PAW DFT. rev-vdW-DF2 made the structures and vibrations, from starts that learned potentials proposed, and r²SCAN+rVV10, optB88-vdW and RPBE are single points on those structures. optB88-vdW is close kin to rev-vdW-DF2, so their agreement shows little, and RPBE has no dispersion, so it binds large fragments too weakly. A star marks what is adsorbed. Each fragment is alone in its cell on a clean face, where a film that grows is crowded and rough. Energies are electronic, with no zero-point energy unless they say so. The slab is Ti24Si48, with its lowest 30 atoms held, in a cell of 1.36 nm² by 25 Å, with a dipole correction. Its k-mesh is 2×2 shifted for structures and 3×3 for energies, which are extrapolated from a Gaussian smearing of 0.2 eV. Each energy had a search for lower electronic states. rev-vdW-DF2's also tested for a magnet, and the other methods have spin only where it found one. Free molecules and solids were relaxed in rev-vdW-DF2 too, in cells and meshes of their own, and each method has one cutoff for them and the slab. Atoms count as bonded within 1.22 times the sum of their covalent radii plus 0.1 Å, and hollows of different stacking aren't told apart. Wavenumbers are with the slab held still, so by the reduced mass the stretch of a bond to one of its atoms is too low, by up to about half where that atom is much the lighter.", "search": "The learned potential PET-MAD relaxed 112 starts, which were made by docking it at random sites. It then tried 96 changes to the lowest. Another learned potential relaxed 144 more starts. DFT relaxed 5 of the proposed structures.", "known_errors": ["Against 9 binding energies of H, O and small molecules on Ru, Rh and Ir, derived from measurements, the mean absolute error was 0.33 eV (29% of the mean size) in rev-vdW-DF2, 0.49 (43%) in r²SCAN+rVV10, 0.33 (29%) in optB88-vdW and 0.29 (25%) in RPBE. In rev-vdW-DF2, all of them were too strong. RPBE's error is mostly that of NH₃ and two alkanes, which it binds too weakly or not at all. In rev-vdW-DF2, 7 differences between them of over 0.2 eV (0.61 on average) were 25% off, and 100% had the right sign. So rev-vdW-DF2 missed our pass mark (0.2 eV and 25%, with differences under 50% off and 85% right in sign). Trends between faces are barely tested. No measured case had a halogen, a precursor or a large ligand, or was on Mo or a compound.", "A random 75 early fragments were searched again, about three times as hard and from another seed. In rev-vdW-DF2 that found a state over 0.1 eV lower (3% of a mean formation energy) in 6 of them, by at most 0.8 eV. The larger ones among them had had about 50 to 65 starts on PET-MAD, where later ones have 112."], "first_starts_that_became_something_else_on_PET-MAD": {"[Cl][Si]1[CH]2[CH][CH][CH][CH]21*": 16, "cyclo[CCHCH(SiCl)CHCH]* + H*": 2, "cyclo[CH(Si)CHCHCHCH]* + Cl*": 2, "[Cl][Si]1[C]2[CH][CH][CH][CH]21* + H*": 1, "others": 1}, "formation_energy_eV": {"reaction": "HCl(g) + SiH4(g) + 5 CH4(g) → cyclo[CH(SiCl)CHCHCHCH]* + 10 H2(g)", "rev-vdW-DF2": 4.34, "r²SCAN+rVV10": 5.17, "optB88-vdW": 4.31, "RPBE": 6.16, "range": "1.85 eV, 37% of their mean size (0.86 eV without RPBE)", "signs": "agree"}, "in_rev-vdW-DF2": {"bonded": "Si to 1 Si and 1 Ti", "bonds_to_the_slab_Å": {"Si2–Ti(s)": [2.47], "Si2–Si(s)": [2.54]}, "own_bonds_Å": {"Cl1–Si2": 2.12, "Si2–C3": 1.97, "C3–C5": 1.48, "C5–C7": 1.38, "C7–C9": 1.44, "C3–C11": 1.47, "C9–C11": 1.37}, "bader_charge_e": -0.16, "bader_charges_e": {"Cl1": -0.75, "Si2": 1.12, "C3": -0.56, "C5": -0.09, "C7": -0.05, "C9": -0.05, "C11": -0.05}, "work_function_eV": {"clean": 4.68, "with_it": 4.43}, "d_band_centre_of_the_bonded_atoms_when_clean_eV": 1.13, "largest_move_of_a_slab_atom_Å": 0.09, "wavenumbers_cm-1": "35 48 57 72 104 128 132 175 202 247 408 465 564 657 717 756 809 812 870 889 912 950 987 1029 1068 1098 1214 1281 1375 1414 1509 3022 3107 3118 3128 3137", "poses_and_their_eV_above_it_on_the_structures_mesh": [["Si to 1 Si and 1 Ti", 0.0], ["Si to 2 Si and 1 Ti", 0.0], ["Si to 1 Si and 1 Ti; C to 1 Si (×2)", 0.11], ["Si to 1 Si and 1 Ti; C to 1 Si (×2)", 0.15]], "structure_Å": "Cl1 0.00 0.00 2.45; Si2 -0.79 1.67 1.42; C3 -1.43 2.66 2.99; H4 -1.77 1.87 3.68; C5 -0.15 3.36 3.27; H6 0.75 2.87 3.62; C7 -0.33 4.70 2.99; H8 0.43 5.47 3.07; C9 -1.70 4.92 2.62; H10 -2.13 5.89 2.35; C11 -2.37 3.73 2.62; H12 -3.42 3.56 2.38; Ti(s) -0.87 2.28 -0.98; Si(s) -2.57 0.52 0.02"}, "doubts": ["Some of these results are doubtful; see the notes after them."], "notes_on_the_results": {"doubts": ["In DFT 1 of its 5 starts didn't stay whole, and the lowest of those became cyclo[CH(Si)CHCHCHCH]* + Cl*, so this minimum may be a high and short-lived one, whose energy is no guide to how strongly the face binds it."]}, "run_times": ["a search for a fragment's poses with the learned potential PET-MAD (84 atoms): 673 s on 16 vCPUs (AMD EPYC).", "relaxations with a learned potential, and not DFT (84 atoms): 22 s on one shared H100.", "rev-vdW-DF2 relaxation of a slab, 6 runs (72 to 84 atoms): 25 to 554 s each on 16 vCPUs (AMD EPYC).", "rev-vdW-DF2 single point on a slab, with a search for lower electronic states, 3 runs (72 to 84 atoms): 14 to 272 s each on 16 vCPUs (AMD EPYC).", "r²SCAN+rVV10 single point on a slab, with a search for lower electronic states, 2 runs (72 to 84 atoms): 85 to 250 s each on 16 vCPUs (AMD EPYC).", "optB88-vdW single point on a slab, with a search for lower electronic states, 2 runs (72 to 84 atoms): 27 to 103 s each on 16 vCPUs (AMD EPYC).", "RPBE single point on a slab, with a search for lower electronic states, 2 runs (72 to 84 atoms): 19 to 31 s each on 16 vCPUs (AMD EPYC).", "rev-vdW-DF2 force constants of an adsorbate by finite differences in the DFT code, 2 runs (84 atoms): 396 to 654 s each on 16 vCPUs (AMD EPYC)."]}